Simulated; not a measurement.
{"formula": "CrTeSe", "space_group": "P2_1/m", "property": "plasma frequency and Fermi velocity", "method": {"name": "r²SCAN+rVV10", "program": "The DFT code and BoltzTraP2 26.3.1", "known_error": "In our tests on 28 metals, its plasma frequencies missed the measured ones by 13% in the median and were mostly too high, most of all in the magnets Fe and FeSn, at 1.7 and 2.6 times the measured."}, "notes": ["BoltzTraP2 interpolated the bands from 1055 irreducible k-points. The sums over the Fermi surface are at 300 K, without spin–orbit coupling. The plasma frequency is Drude's, unscreened. All electrons are taken to have one mean free path λ, which isn't calculated. Correlations that make electrons heavier are left out.", "These are the figures of the magnetic order that is given, and can change much with that order.", "The remaining notes are on the crystal's structure and ground state.", "Without a U, r²SCAN+rVV10 can turn an insulating sulfide or selenide with moments into a metal, as r²SCAN did GaV₄S₈ in our tests, though most such metals had no gap in HSE06 either.", "r²SCAN+rVV10 can give a metal moments that are too large, or that the real one lacks, and can choose the wrong order.", "r²SCAN's large moments on Cr made several metals' volumes over 5% too large in our tests."], "caution": "The crystal's structure or ground state is in some doubt; see the notes after the results.", "structure": {"cell": {"a": 6.482, "b": 3.641, "c": 5.901, "beta": 89.52}, "sites": [["Cr", "2e", 0.2184, 0.25, 0.0087], ["Te", "2e", 0.5717, 0.25, 0.2497], ["Se", "2e", 0.9201, 0.25, 0.7508]], "relaxed_in": "r²SCAN+rVV10", "starting_structure": "a calculated one from the Alexandria database"}, "values": {"plasma_frequency_eV": 3.41, "rms_fermi_velocity_1e5_m_per_s": 4.98, "resistivity_times_mean_free_path_1e-16_ohm_m2": 22.4, "lowest_plasma_frequency_eV": 2.61, "highest_plasma_frequency_eV": 4.4, "resistivity_times_mean_free_path_along_best_axis_1e-16_ohm_m2": 13.7, "resistivity_times_mean_free_path_along_worst_axis_1e-16_ohm_m2": 35.4, "spin_polarisation_of_current_percent": 11}, "ground_state": {"method": "r²SCAN+rVV10", "program": "dft", "energy_above_hull_meV_per_atom": 68, "magnetic_order": "ferromagnetic"}, "notes_on_the_results": {"notes": ["The plasma frequency is 4.40 eV along b, 2.93 at 15° from [10−1] and 2.61 at 9° from [101], with a root mean square of 3.41.", "The resistivity times λ is 13.7 × 10⁻¹⁶ Ω m² along b, 30.4 at 4° from [10−1] and 35.4 at 10° from [101], with a harmonic mean of 22.4.", "The mean plasma frequency is 2.53 eV for the majority spin and 2.28 eV for the minority spin, which add in squares. In these sums the two spins have 0.27 and 0.14 states per eV and atom, with root-mean-square velocities of 4.57 and 5.68 × 10⁵ m/s. With one relaxation time, the current's spin polarisation is 11%, in favour of the majority spin.", "The remaining notes are on the crystal's structure and ground state.", "The crystal's relaxation moved far from the starting structure."]}, "run_times": {"this_property": ["r²SCAN+rVV10 single point with band energies, 6 runs (6 atoms, 648 k-points, spin-polarised): from 21 s (bands at 154 k-points) to 37 s (bands at 320 k-points) on 16 vCPUs, summing to 2.5 min.", "BoltzTraP2, band interpolation and Boltzmann transport, 3 runs (6 atoms, 8 bands): from 11 s (154 irreducible k-points) to 12 s (1,055 irreducible k-points) on 4 vCPUs (AMD EPYC), summing to 34 s.", "Together these used 42 vCPU-minutes."]}}